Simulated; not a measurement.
{"formula": "PtSc6O12", "space_group": "R-3", "property": "band gap", "method": {"name": "HSE06, without phonons or spin–orbit coupling", "program": "dft", "known_error": "In our one test on a magnet of a 4d or 5d metal HSE06's gap was about 2 eV wider than the measured one, and in 44 magnetic insulators of 3d metals it missed by 0.7 eV on average."}, "notes": ["The least direct gap is taken within one spin.", "HSE06's band edges were sought on its k-mesh, at points where the ground state's bands lie at or near their edges, and where its own levels pointed to a narrower gap. So a place that symmetry doesn't fix is usually taken from those bands, and is only rough.", "HSE06 with spin–orbit coupling isn't set up here for magnets.", "Spin–orbit coupling, which is left out, may change this gap.", "Coordinates of k are in the reciprocal axes of the conventional cell.", "The remaining notes are on the crystal's structure and ground state.", "The ground state's two gaps alone don't show whether spin–orbit coupling has inverted the bands.", "Without a U, r²SCAN can turn an insulating oxide or halide with moments into a metal.", "r²SCAN can give a metal moments that are too large, or that the real one lacks, and can choose the wrong order."], "caution": "Some of these results are doubtful; see the notes after them.", "values": {"band_gap_eV": 0.67, "gap_type": "indirect", "valence_top_at": "zone-boundary point k = (0, 1, 0.5)", "conduction_bottom_at": "zone-boundary point k = (0.5, 0, 0.5)", "least_direct_gap_eV": 0.85, "least_direct_gap_at": "near k = (0.31, 0.14, 0.48)", "band_gap_with_spin_orbit_eV": null, "sizes_of_the_largest_moments_within_atomic_spheres_μB": {"Pt": 0.66, "O": 0.16}}, "structure": {"cell": {"a": 9.249, "c": 8.728}, "sites": [["Pt", "3a", 0, 0, 0], ["Sc", "18f", 0.0341, 0.2491, 0.6408], ["O", "18f", 0.0268, 0.1909, 0.8818], ["O", "18f", 0.0256, 0.2174, 0.3954]], "relaxed_in": "r²SCAN", "starting_structure": "a calculated one from the Alexandria database"}, "ground_state": {"method": "r²SCAN", "program": "dft", "energy_above_hull_meV_per_atom": 73, "band_gap_eV": 0.0, "band_gap_with_spin_orbit_eV": 0.08, "magnetic_order": "ferromagnetic"}, "notes_on_the_results": {"notes": ["Both edges belong to the minority spin.", "HSE06 can hold up moments and open a false gap in a compound of a 4d or 5d metal that is really a metal, as many ruthenates and molybdates are.", "The structure was relaxed as a metal's, since r²SCAN leaves it no gap.", "The remaining notes are on the crystal's structure and ground state.", "The moments vanish in a run with spin–orbit coupling, so the magnetic order that is given may exist only without it."]}, "run_times": {"this_property": ["HSE06 single point with band energies, 4 runs (19 atoms, 81 k-points, spin-polarised): from 95 s (bands at 6 k-points) to 2.0 min (bands at 19 k-points) on 16 vCPUs (AMD EPYC), summing to 7.4 min.", "PBEsol+U single point, 6 runs (19 atoms, 3×3×3 k-mesh, spin-polarised): 8 to 20 s each on 4 vCPUs (AMD EPYC), summing to 85 s.", "PBEsol+U search for the lowest filling of the orbitals (19 atoms, 3×3×3 k-mesh, spin-polarised, light settings): 87 s on 4 vCPUs (AMD EPYC).", "HSE06 single point with band energies (19 atoms, 81 k-points, bands at 6 k-points, spin-polarised): 7.1 min on 16 vCPUs (AMD EPYC).", "Together these used 4.1 vCPU-hours."]}}